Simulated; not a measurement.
{"material": "amorphous SiO₂/largely crystalline HfO₂ with an oxide layer of V, at 3.6×10¹⁴ cations/cm²", "family": "thinner and thicker dipole layers between amorphous silica and largely crystalline hafnia", "design": {"dopant": "V", "codopant": null, "share": 50, "cations": 4}, "added_cations_1e14_per_cm2": {"V": 3.63}, "method": "Learned potentials made this structure. NEP89 quenched the two films, and PET-MAD relaxed them, and then, with every mass set to 25 u, melted the middle of the stack at 5000 K, held it at 3200 K for 4.5 ps, cooled it to 1400 K in 9 ps and then to 100 K, and relaxed it. r²SCAN at 500 eV (PAW, Γ point, dipole correction) then relaxed it for up to 12 steps, towards 0.12 eV/Å. Atoms tagged 0 stayed where the potentials put them, and those tagged 2 moved as one body. The undoped stacks' and crystalline oxides' values were calculated beforehand in the DFT code, with the same PAW files. A threshold shift is the vacuum step of a blank, which is the same stack with a layer of HfO₂, less this stack's. The blank's layer has as many cations as this one. What HSE06 adds to the blank is taken from a blank with eight. No cell was tested for whether bonds still join the silica to the hafnia.", "check_against_measurements": "At this dose the method failed its check. With La, Al and Y, mean shifts from the blank were 0.165 V off, where predicting no shift gives 0.166, though the three came out in the measured order. From the stack with no layer, which wasn't the check's zero, they were 0.05 V off. The measured values were interpolated or scaled from other doses, and the other elements and quantities are unchecked at this one. No measured shift was compared for V.", "limits": "There is no silicon channel, gate metal or fixed charge, and the layer was put at the interface by hand. The potentials have no explicit long-range electrostatics. PET-MAD's energies favour large dipoles more than r²SCAN's do, so it probably exaggerates differences between layers. The slab's free faces can set its gap. The melt's height is fixed by an assumed volume for each oxide, which the added thickness mostly repeats.", "note": "This is one small glass. Its step scatters from glass to glass by 0.6 to 1.2 V, depending on the layer, so only the mean of many is a prediction. A state's shares are as the DFT code divides it among the atoms, and another division would give other shares.", "zero_of_the_shifts": "The blank only adds HfO₂ to HfO₂, which should shift nothing, yet its vacuum step lies 0.21 ± 0.05 V from that of the stack with no layer, for an unknown cause. So the zero of these shifts is unsure by about that much, and those from the blank were mostly more negative than the measured ones. This layer's mean shift is negative from the blank and positive from the stack with no layer, so the calculation doesn't show which way it moves a threshold.", "threshold_shift_of_all_cells_V": {"mean": -0.183, "standard_error": 0.064, "cells": 127, "mean_from_the_stack_with_no_layer": 0.032}, "r2SCAN": {"vacuum_step_hafnia_less_silica_eV": -0.794, "slab_gap_eV": 1.561, "highest_filled_state_shares": {"Si": 0.0, "O": 0.94, "Hf": 0.06, "V": 0.0}, "lowest_empty_state_shares": {"Si": 0.02, "O": 0.28, "Hf": 0.01, "V": 0.69}, "threshold_shift_V": -0.527, "largest_force_left_eV_per_angstrom": 0.119, "dopants": {"V": {"effective_coordination_number": 3.79, "oxygen_bond_angstrom": 1.704, "share_of_its_oxygens_on_Si": 0.31, "share_of_its_oxygens_on_Hf": 0.75}}, "Si_O_Si_bridges": 39, "oxygens_on_one_Si": 18, "O_O_bonds": 0}, "structure_from_the_learned_potentials": {"cell_angstrom": [10.5, 10.5, 28.0], "elements": "Si Si O O O O Si Si O Si Si Si O O Si O O O O O Si Si Si O Si Si O O Si Si O Si O O O O O Si Si O O O O O O O O O O O Si O Si O O O Si O O O Si O O O O O O O O Si Si O O O O O Hf Hf Hf O O O Hf O O O O O Hf O Hf O Hf O O O O Hf O O Hf O Hf Hf Hf O O Hf Hf O Hf O O O O O Hf O O O O O Hf Hf Hf O Hf O Hf O O O O O O Hf O O O O O Hf O Hf V V O O V O V O O O O O O O", "tags": "11101110100010000010101010011111000100001110011001001010010111100110010111211111121212222121212112221222111211222212111221212112221111222222112111111111111111", "positions_angstrom": [[1.634, 1.772, 10.831], [8.152, 0.979, 9.08], [1.931, 5.756, 9.473], [2.651, 1.291, 7.093], [2.907, 1.456, 11.771], [0.29, 7.425, 16.658], [3.073, 10.45, 12.389], [8.625, 1.405, 5.984], [8.285, 1.578, 12.457], [2.862, 2.906, 7.024], [1.826, 6.92, 8.376], [10.411, 3.842, 5.934], [4.514, 10.339, 13.034], [6.499, 3.457, 7.257], [7.624, 4.631, 7.301], [4.256, 3.054, 6.102], [7.015, 5.874, 6.477], [8.949, 10.359, 5.561], [9.852, 9.92, 12.808], [7.37, 8.236, 5.435], [9.029, 5.164, 12.284], [3.783, 0.12, 7.13], [2.667, 4.365, 9.819], [3.461, 9.398, 6.099], [8.674, 0.06, 11.871], [7.291, 8.768, 8.642], [8.755, 1.414, 7.627], [10.039, 4.229, 13.191], [0.338, 6.864, 15.085], [7.562, 3.873, 10.087], [7.388, 9.597, 12.15], [5.137, 4.987, 11.756], [2.096, 7.242, 5.23], [6.136, 8.044, 7.751], [7.091, 1.838, 5.497], [1.437, 9.286, 19.018], [9.135, 4.276, 6.846], [0.604, 6.722, 5.718], [6.324, 7.329, 6.288], [3.176, 3.6, 8.482], [1.567, 3.293, 10.353], [0.35, 1.774, 11.866], [6.217, 4.113, 10.908], [7.843, 4.937, 8.865], [9.776, 2.42, 5.352], [7.509, 7.984, 9.987], [1.62, 8.403, 9.078], [1.421, 3.504, 6.517], [3.222, 7.095, 7.553], [7.523, 2.333, 9.652], [3.409, 7.758, 6.075], [8.639, 8.682, 7.682], [0.473, 9.636, 13.962], [4.869, 7.239, 5.566], [2.949, 9.41, 11.133], [10.0, 7.893, 5.452], [8.78, 8.806, 6.034], [1.561, 0.578, 9.727], [7.026, 10.352, 8.889], [8.832, 4.01, 11.12], [4.439, 7.748, 16.353], [4.889, 6.376, 15.569], [2.924, 7.868, 16.941], [5.224, 0.85, 6.906], [3.758, 9.966, 8.592], [1.449, 5.717, 15.06], [3.74, 4.659, 10.971], [0.204, 5.249, 5.097], [0.657, 6.54, 7.335], [2.476, 9.687, 9.6], [5.748, 2.313, 6.385], [9.067, 0.319, 10.304], [6.852, 7.772, 13.812], [2.494, 4.741, 17.449], [7.929, 2.53, 22.898], [5.129, 4.118, 17.581], [4.911, 4.3, 15.286], [3.8, 4.23, 19.072], [3.297, 7.952, 18.965], [7.628, 5.445, 13.055], [2.976, 3.542, 15.147], [2.679, 6.034, 22.891], [7.076, 7.702, 18.492], [10.37, 2.532, 22.84], [0.839, 0.812, 17.605], [7.931, 6.028, 22.893], [2.672, 9.533, 22.895], [10.324, 7.785, 20.884], [9.075, 7.781, 22.47], [9.971, 1.907, 14.41], [6.488, 9.529, 21.37], [2.76, 2.507, 19.195], [9.076, 0.778, 22.472], [6.947, 4.519, 15.869], [7.602, 4.276, 21.081], [9.291, 6.614, 11.673], [9.046, 5.193, 17.88], [3.822, 0.78, 22.471], [5.074, 0.779, 20.886], [7.604, 0.777, 21.084], [9.894, 1.606, 16.443], [5.075, 7.778, 20.884], [3.822, 7.782, 22.468], [3.825, 4.281, 22.472], [0.065, 9.359, 17.533], [8.935, 10.48, 17.61], [6.739, 2.68, 19.309], [1.239, 6.034, 21.364], [7.446, 6.291, 15.04], [3.495, 6.063, 19.514], [6.489, 6.028, 21.369], [7.603, 7.781, 21.082], [5.074, 4.28, 20.887], [10.326, 0.78, 20.885], [1.883, 10.259, 13.483], [10.371, 6.033, 22.838], [7.374, 7.365, 11.821], [6.776, 5.84, 19.157], [0.418, 3.322, 16.422], [2.352, 7.785, 21.076], [2.354, 0.784, 21.079], [4.892, 9.063, 15.496], [6.488, 2.526, 21.371], [7.516, 0.892, 18.75], [1.236, 9.534, 21.365], [8.355, 2.44, 17.413], [2.705, 0.636, 18.538], [10.367, 9.534, 22.84], [1.239, 2.533, 21.367], [2.677, 2.533, 22.896], [0.719, 8.038, 14.078], [0.015, 10.08, 15.486], [7.518, 7.463, 16.617], [9.388, 6.28, 14.851], [5.113, 9.529, 22.838], [9.076, 4.278, 22.468], [5.119, 2.529, 22.844], [5.121, 6.033, 22.844], [7.924, 9.53, 22.903], [2.353, 4.283, 21.081], [0.836, 6.168, 19.128], [7.154, 4.147, 17.944], [10.325, 4.279, 20.882], [6.093, 9.602, 13.88], [9.714, 2.513, 12.893], [1.778, 4.282, 16.037], [9.284, 7.922, 18.592], [5.174, 2.281, 15.495], [10.096, 6.467, 18.103], [6.915, 9.545, 19.283], [5.163, 0.756, 16.17], [3.496, 0.6, 16.686], [5.019, 4.534, 13.325], [6.717, 0.325, 15.194], [3.92, 9.78, 19.211], [5.86, 0.86, 17.681], [5.154, 7.765, 17.852], [5.588, 6.532, 11.583]]}, "structure_after_r2SCAN": {"cell_angstrom": [10.5, 10.5, 28.0], "elements": "Si Si O O O O Si Si O Si Si Si O O Si O O O O O Si Si Si O Si Si O O Si Si O Si O O O O O Si Si O O O O O O O O O O O Si O Si O O O Si O O O Si O O O O O O O O Si Si O O O O O Hf Hf Hf O O O Hf O O O O O Hf O Hf O Hf O O O O Hf O O Hf O Hf Hf Hf O O Hf Hf O Hf O O O O O Hf O O O O O Hf Hf Hf O Hf O Hf O O O O O O Hf O O O O O Hf O Hf V V O O V O V O O O O O O O", "tags": "11101110100010000010101010011111000100001110011001001010010111100110010111211111121212222121212112221222111211222212111221212112221111222222112111111111111111", "positions_angstrom": [[1.695, 1.786, 10.797], [8.165, 0.972, 9.075], [1.95, 5.762, 9.472], [2.651, 1.291, 7.093], [3.029, 1.502, 11.656], [0.616, 7.449, 16.562], [3.196, 10.514, 12.317], [8.625, 1.405, 5.984], [8.385, 1.551, 12.394], [2.862, 2.906, 7.024], [1.826, 6.92, 8.376], [10.411, 3.842, 5.934], [4.637, 10.408, 12.958], [6.499, 3.457, 7.257], [7.624, 4.631, 7.301], [4.256, 3.054, 6.102], [7.015, 5.874, 6.477], [8.949, 10.359, 5.561], [9.988, 9.896, 12.736], [7.37, 8.236, 5.435], [9.126, 5.176, 12.246], [3.783, 0.12, 7.13], [2.692, 4.377, 9.823], [3.461, 9.398, 6.099], [8.797, 0.042, 11.818], [7.291, 8.768, 8.642], [8.755, 1.414, 7.627], [10.175, 4.243, 13.101], [0.619, 6.895, 14.984], [7.584, 3.863, 10.087], [7.514, 9.581, 12.071], [5.179, 5.004, 11.758], [2.096, 7.242, 5.23], [6.136, 8.044, 7.751], [7.091, 1.838, 5.497], [1.774, 9.425, 18.985], [9.135, 4.276, 6.846], [0.604, 6.722, 5.718], [6.324, 7.329, 6.288], [3.176, 3.6, 8.482], [1.58, 3.313, 10.345], [0.442, 1.753, 11.87], [6.25, 4.112, 10.916], [7.843, 4.937, 8.865], [9.776, 2.42, 5.352], [7.526, 7.954, 9.957], [1.621, 8.402, 9.08], [1.421, 3.504, 6.517], [3.222, 7.095, 7.553], [7.539, 2.325, 9.652], [3.409, 7.758, 6.075], [8.639, 8.682, 7.682], [0.642, 9.657, 13.874], [4.869, 7.239, 5.566], [3.007, 9.425, 11.11], [10.0, 7.893, 5.452], [8.78, 8.806, 6.034], [1.572, 0.576, 9.716], [7.026, 10.352, 8.889], [8.86, 3.985, 11.122], [4.732, 7.862, 16.354], [5.191, 6.483, 15.595], [3.226, 8.0, 16.958], [5.224, 0.85, 6.906], [3.758, 9.966, 8.592], [1.704, 5.713, 14.938], [3.779, 4.674, 10.964], [0.204, 5.249, 5.097], [0.657, 6.54, 7.335], [2.484, 9.685, 9.594], [5.748, 2.313, 6.385], [9.143, 0.314, 10.241], [7.009, 7.818, 13.774], [2.747, 4.876, 17.417], [8.264, 2.676, 22.857], [5.424, 4.218, 17.605], [5.2, 4.406, 15.306], [4.054, 4.373, 19.052], [3.644, 8.117, 18.973], [7.754, 5.463, 13.062], [3.317, 3.541, 15.224], [3.014, 6.18, 22.85], [7.422, 7.844, 18.442], [10.706, 2.678, 22.799], [1.252, 0.846, 17.394], [8.266, 6.174, 22.852], [3.008, 9.679, 22.854], [10.66, 7.931, 20.843], [9.411, 7.927, 22.429], [10.011, 1.97, 14.375], [6.824, 9.675, 21.329], [2.98, 2.654, 19.162], [9.412, 0.924, 22.431], [7.237, 4.669, 15.883], [7.937, 4.422, 21.04], [9.365, 6.607, 11.587], [9.411, 5.259, 17.839], [4.158, 0.927, 22.43], [5.41, 0.926, 20.845], [7.939, 0.923, 21.043], [10.195, 1.656, 16.387], [5.411, 7.925, 20.842], [4.158, 7.928, 22.426], [4.16, 4.428, 22.431], [0.449, 9.421, 17.442], [9.358, 10.575, 17.636], [7.071, 2.78, 19.268], [1.574, 6.18, 21.323], [7.716, 6.426, 15.032], [3.846, 6.212, 19.477], [6.824, 6.174, 21.328], [7.938, 7.927, 21.041], [5.41, 4.426, 20.846], [10.662, 0.927, 20.844], [2.009, 10.375, 13.417], [10.707, 6.179, 22.796], [7.45, 7.351, 11.792], [7.142, 5.981, 19.108], [0.737, 3.357, 16.354], [2.688, 7.931, 21.035], [2.689, 0.93, 21.038], [5.132, 9.156, 15.453], [6.823, 2.673, 21.33], [7.937, 1.016, 18.76], [1.572, 9.68, 21.324], [8.718, 2.544, 17.4], [3.018, 0.783, 18.489], [10.702, 9.68, 22.799], [1.575, 2.679, 21.326], [3.013, 2.679, 22.855], [0.993, 8.076, 13.973], [0.196, 10.096, 15.39], [7.866, 7.627, 16.567], [9.647, 6.372, 14.722], [5.449, 9.675, 22.797], [9.411, 4.424, 22.427], [5.455, 2.675, 22.803], [5.457, 6.179, 22.802], [8.26, 9.676, 22.862], [2.689, 4.429, 21.04], [1.195, 6.291, 19.105], [7.473, 4.259, 17.929], [10.661, 4.425, 20.841], [6.217, 9.641, 13.785], [9.781, 2.533, 12.835], [2.077, 4.338, 15.998], [9.644, 7.996, 18.524], [5.66, 2.437, 15.478], [10.454, 6.541, 18.061], [7.3, 9.674, 19.258], [5.569, 0.891, 16.107], [3.926, 0.819, 16.674], [5.11, 4.585, 13.332], [6.985, 0.381, 14.986], [4.265, 9.955, 19.148], [6.378, 0.88, 17.554], [5.496, 7.917, 17.827], [5.648, 6.544, 11.585]]}, "run_times": ["melt and quench of 2 cells with the learned potential PET-MAD, 64 runs (158 atoms): 4,164 to 5,514 s each on 4 vCPUs (AMD EPYC).", "r²SCAN relaxation, 128 runs (158 atoms): 107 to 878 s each on 16 vCPUs (AMD EPYC, Intel Xeon).", "HSE06 single point, 4 runs (158 atoms): 490 to 1,251 s each on 16 vCPUs (AMD EPYC, Intel Xeon)."]}